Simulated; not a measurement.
{"formula": "CaB3O3(OH)5·4H2O", "space_group": "P2_1/c", "property": "the elastic constants, and the bulk, shear and Young's moduli", "method": {"name": "small strains, starting from the crystal as relaxed in PBE", "program": "our DFT code", "run_in": "PBE", "as_run": ["Our DFT code strained the relaxed crystal, in PBE."], "in_general": "The cell is strained slightly along each independent direction, its atoms are relaxed, and the elastic constants are read from the stresses, in the ground state's own method and magnetic order. The moduli are Hill's means for a dense polycrystal at 0 K. They say how a perfect crystal gives at first, and nothing of when it yields or breaks. Our DFT code, VASP or ABINIT gives the forces and stresses, and our own scripts fit the constants to them. Outside our DFT code they also relax the atoms, and they correct VASP's stress for its cutoff.", "caveats": ["The moduli of chains, molecules or separate atoms can depend strongly on how dispersion forces are treated. In our tests on seven such crystals, rVV10 multiplied r²SCAN's bulk modulus by 1.0 to 2.1, most in a noble gas and least in those with hydrogen bonds."]}, "notes": ["Our DFT code strained the relaxed crystal, in PBE.", "The moduli of chains, molecules or separate atoms can depend strongly on how dispersion forces are treated. In our tests on seven such crystals, rVV10 multiplied r²SCAN's bulk modulus by 1.0 to 2.1, most in a noble gas and least in those with hydrogen bonds."], "values": {"bulk_modulus_in_GPa": 26, "shear_modulus_in_GPa": 16, "Young's_modulus_in_GPa": 41}, "structure": {"cell": {"a": 8.356, "b": 12.271, "c": 10.694, "beta": 113.61}, "sites": [["Ca", "4e", 0.1682, 0.1278, 0.0364], ["H", "4e", 0.0199, 0.7055, 0.7759], ["H", "4e", 0.1668, 0.7373, 0.0067], ["H", "4e", 0.2196, -0.0321, 0.4466], ["H", "4e", 0.1863, 0.1263, 0.5907], ["H", "4e", 0.3049, 0.0869, 0.3258], ["H", "4e", 0.3202, 0.609, 0.6315], ["H", "4e", 0.3296, 0.6125, 0.8271], ["H", "4e", 0.3734, 0.1693, 0.6078], ["H", "4e", 0.295, 0.1202, 0.8322], ["H", "4e", 0.3497, 0.7383, 0.8093], ["H", "4e", 0.3618, 0.2118, 0.3342], ["H", "4e", 0.4174, 0.6175, 0.1578], ["H", "4e", 0.5093, 0.6141, 0.5607], ["B", "4e", 0.0156, 0.538, 0.7539], ["B", "4e", 0.1703, 0.6097, 0.42], ["B", "4e", 0.2149, 0.5699, 0.2067], ["O", "4e", -0.0094, 0.6511, 0.7029], ["O", "4e", 0.0269, 0.5301, 0.3681], ["O", "4e", 0.1026, 0.0169, 0.6744], ["O", "4e", 0.0875, 0.7109, 0.4422], ["O", "4e", 0.1998, 0.5182, 0.8507], ["O", "4e", 0.2459, 0.1843, 0.5626], ["O", "4e", 0.2525, 0.6313, 0.3217], ["O", "4e", 0.2929, 0.5931, 0.1161], ["O", "4e", 0.3078, 0.5668, 0.5491], ["O", "4e", 0.362, 0.1424, 0.2871], ["O", "4e", 0.3762, 0.1515, 0.9183], ["O", "4e", 0.4005, 0.6671, 0.8012]], "relaxed_in": "PBE", "starting_structure": "one from the Crystallography Open Database (Clark, Acta Crystallographica, 1959, doi:10.1107/S0365110X59000457), to which we added H by geometry"}, "notes_on_the_results": {"notes": ["Elastic constants in GPa (atoms relaxed under strains of about 1%, x along a and y in the plane of a and b): C₁₁ = 58.0, C₁₂ = 13.6, C₁₃ = 15.1, C₂₂ = 47.0, C₂₃ = 12.9, C₃₃ = 50.4, C₄₄ = 16.9, C₅₅ = 13.8, C₆₆ = 15.7, C₁₅ = 0.9, C₂₅ = −1.4, C₃₅ = −7.0, C₄₆ = −1.7.", "A polycrystal, by Hill's mean: bulk modulus 26.1 GPa, shear modulus 16.4 GPa, Young's modulus 40.7 GPa, Poisson's ratio 0.24."]}, "run_times": {"this_calculation": ["Our DFT code, PBE relaxation in a fixed cell for the elastic constants, 9 runs (116 atoms, 20 k-points): from 31 s (2 steps) to 3.0 min (7 steps) on 16 vCPUs, summing to 15 min."]}}